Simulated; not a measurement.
{"formula": "CdSiAsP", "space_group": "Cc", "property": "point defect", "of": {"defect": "As vacancy"}, "method": {"name": "r²SCAN supercell at one k-point, searched from several starting structures in PBEsol, corrected for its size, and set against HSE06's band edges", "program": "VASP 6.6.1, with our DFT code for the band edges and the permittivity, and pydefect 0.10.1 for the correction", "known_error": "Seven anion vacancies' levels were 0.6 eV from measured ones on average; formation energies were 0.5 eV off for Schottky and Frenkel pairs, nearly all in halides, and a like calculation of neutral oxygen vacancies was 0.8 eV off."}, "notes": ["Charges from +3 to −3 were calculated, in a supercell of 48 atoms whose images lie 10.6 Å apart. There, at one mean-value k-point, away from Γ, VASP relaxed 23 defect structures with PBEsol, and then, with r²SCAN, the best at each charge that the defect held. A relaxation stops, often at its first step in the second functional, once it is predicted to gain under 4 meV more in the first or 8 meV in the second, and that gain is counted. One that runs out of steps may have up to 50 meV left. The size correction (after Kumagai and Oba) uses a static permittivity of 12.5 to 13.2 by axis.", "The remaining notes are on the crystal's structure and ground state.", "The gap in r²SCAN is typically 20 to 30% too narrow, by our tests."], "values": {"host_band_gap_eV": 1.82, "stable_charges": [3, 2, 1, 0, -1, -2], "transition_levels": [{"charges": "+3/+2", "above_valence_band_eV": 0.04, "below_conduction_band_eV": 1.78}, {"charges": "+2/+1", "above_valence_band_eV": 0.1, "below_conduction_band_eV": 1.71}, {"charges": "+1/0", "above_valence_band_eV": 0.63, "below_conduction_band_eV": 1.19}, {"charges": "0/-1", "above_valence_band_eV": 0.72, "below_conduction_band_eV": 1.09}, {"charges": "-1/-2", "above_valence_band_eV": 1.69, "below_conduction_band_eV": 0.13}], "formation_energy_with_fermi_level_at_valence_band_top_eV": {"+3": 1.78, "+2": 1.81, "+1": 1.92, "0": 2.55, "-1": 3.27, "-2": 4.96, "-3": 6.96}, "formation_energy_with_fermi_level_in_mid_gap_eV": 2.36, "growth_for_these_energies": {"favours_the_defect": "most", "chemical_potentials_from_elements_at_0_K_eV": {"As": -0.39}, "in_equilibrium_with": ["elemental Si", "solid CdSiAs₂ from the Materials Project", "solid Cd₃As₂ from the Materials Project"]}, "opposite_growth": {"chemical_potentials_from_elements_at_0_K_eV": {"As": 0.0}, "in_equilibrium_with": ["elemental As"], "adds_to_formation_energy_eV": 0.39}, "unpaired_electrons": {"+3": 0, "+2": 1, "+1": 0, "0": 1, "-1": 0, "-2": 1}, "capture_of_a_carrier": {"charge_before": 0, "captures": "electron", "zero_phonon_line_eV": 1.09, "relaxation_energy_eV": 0.21, "mean_phonon_energy_meV": 34, "huang_rhys_factor": 6.1, "classical_barrier_to_nonradiative_capture_eV": 0.96, "emission_peak_if_radiative_eV": 0.89, "emission_width_at_300_K_eV": 0.26}}, "structure": {"cell": {"a": 8.217, "b": 8.213, "c": 6.694, "beta": 127.05}, "sites": [["Cd", "4a", 0, 0.1332, 0], ["Si", "4a", 0.0128, 0.38, 0.5], ["As", "4a", 0.1545, 0.1443, 0.7493], ["P", "4a", 0.1121, 0.3991, 0.251]], "relaxed_in": "r²SCAN", "starting_structure": "a calculated one from the Open Quantum Materials Database"}, "ground_state": {"method": "r²SCAN", "program": "our DFT code", "energy_above_hull_meV_per_atom": 3, "magnetic_order": "none"}, "notes_on_the_results": {"notes": ["Aligned by the mean electrostatic potential, HSE06's valence-band top lies 0.24 eV below r²SCAN's, and its conduction-band bottom 0.11 eV above r²SCAN's, whose gap is 1.46 eV with the supercell's settings. Unless it is said below, a deep level stays put while those edges move, so its depth changes by that edge's shift.", "At a charge of +3, its 2 nearest Si (at first 2.36 Å away) move about 0.6 Å outwards, and its 2 nearest Cd (at first 2.65 Å away) move about 0.35 Å outwards. At a charge of +2, with one unpaired electron and 45% of the atoms' spin on one Si, its 2 nearest Si (at first 2.36 Å away) move by 0.1 to 0.5 Å outwards, and its 2 nearest Cd (at first 2.65 Å away) move about 0.35 Å outwards. At a charge of +1, its 2 nearest Si (at first 2.36 Å away) move about 0.1 Å inwards, and its 2 nearest Cd (at first 2.65 Å away) move about 0.3 Å outwards. At a charge of 0, with one unpaired electron and 63% of the atoms' spin on two Si, one As and two P, one Cd atom nearby moves 1.5 Å towards the site, and then has 2 Si at 2.82 to 2.86 Å, 1 P at 2.89 Å, 1 As at 2.93 Å and 2 Cd at 3.60 to 3.63 Å. At a charge of −1, one Cd atom nearby moves 1.7 Å towards the site, and then has 2 Si at 2.66 to 2.72 Å, 1 As at 2.98 Å, 1 P at 3.08 Å and 1 Cd at 3.47 Å.", "At a charge of −3 it or the atoms near it can rearrange, but the best such structure that was found misses being stable by 0.18 eV where it comes nearest: one Cd atom nearby moves 2.3 Å, into the empty site, and then has 2 Si at 2.53 to 2.57 Å and 1 Cd at 2.64 Å.", "These energies put the crystal 3 meV per atom above its competing phases of other formulas, which is within the functional's error, so it is taken as level with them, which narrows the chemical potentials' range or fixes them.", "At a charge of 0 the defect can capture an electron from the conduction-band bottom, which frees 1.09 eV. The atoms then move, by 2.9 amu^½ Å in mass-weighted distance, and give 0.21 eV to phonons, so the emission peaks at 0.89 eV. Of that relaxation, 0.03 eV is the correction for the cell's size, mostly for the ions' polarisation beyond it. The motion and its forces are only those within the cell. By the forces that set off that motion, the phonons' mean energy is 34 meV, and so the Huang–Rhys factor is 6.1. That makes the band 0.20 eV wide at half its height in the cold, and 0.26 eV at 300 K. The two states' parabolas cross 0.96 eV up, which is the classical barrier to capture without light. Any error in HSE06's gap passes into these energies. Stiff modes rule the phonons' mean energy, so the Huang–Rhys factor is a lower bound. In our tests in GaN, this method's emission peaks were 0.15 to 0.9 eV too low.", "That near the valence-band top, and at so high a charge, (+3/+2) and (+2/+1) may not lie in the gap at all, given the error of the correction for the cell's size. That near the conduction-band bottom, and at so high a charge, (−1/−2) may not lie in the gap at all, given the error of the correction for the cell's size.", "The size correction reaches 1.6 eV, so the energy at a charge of −3 is less sure. The level (+3/+2) lies inside r²SCAN's own valence band, and would leave the gap if it moved with that edge to HSE06's. The level (+2/+1) lies inside r²SCAN's own valence band, and would leave the gap if it moved with that edge to HSE06's. The charges +2 and 0 are stable by 0.05 eV at most, which is within this method's error, so they may not all be stable. Its structure at a charge of −2 isn't described here, and may differ by bonds that are broken or made. Only the nearest neighbours are listed, so longer bonds may be left out."]}, "run_times": {"this_property": ["Our DFT code, r²SCAN single point (8 atoms, 60 k-points): 10 s on 4 vCPUs (AMD EPYC).", "Our DFT code, HSE06 single point with band energies (8 atoms, 80 k-points, bands at 4 k-points): 86 s on 16 vCPUs (AMD EPYC).", "Our DFT code, r²SCAN single point with band energies (8 atoms, 5×5×5 k-mesh, bands at 4 k-points): 13 s on 4 vCPUs (AMD EPYC).", "Our DFT code, r²SCAN DFPT Γ-point phonons, permittivity and Born charges with their ground state (8 atoms, 128 k-points, further k-points of its own for the field's response): 90 s on 16 vCPUs (AMD EPYC).", "pydefect, finite-size charge corrections, 29 runs: 2 to 5 s each on 4 vCPUs, summing to 69 s.", "Its runs, timed or not, include those on the perfect crystal, and any on an element, but not those behind its hull of competing phases."]}}